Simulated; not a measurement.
{"material": "amorphous Nb₂₁Hf₁₂Te₆₇ oxide", "family": "optical oxide films and glasses", "design": {"base": "Te", "second": "Hf", "second_percent": 12, "third": "Nb", "third_percent": 21, "fourth": null, "fourth_percent": 0}, "nominal_atomic_percent": {"Hf": 3.86, "Nb": 6.76, "O": 67.79, "Te": 21.58}, "method": "One cell of this glass, which learned potentials quenched from the melt and DFT then relaxed. One cell's values scatter about the glass's. Springs kept the hot anions from pairing. So fast a quench leaves more disorder than a real glass has, and the composition may really crystallise or unmix. VASP then calculated the cells in r²SCAN+rVV10 at one k-point, without spin. A cell counts as relaxed if no force is over 0.15 eV/Å. A learned potential proposes how the ions follow a strain or a field, and directions in which it slides are pinned. That can leave one cell's modulus a fifth too high. The moduli are Voigt's averages, an upper bound. Neighbours are counted within 1.32 times the cation's usual distance to its three nearest anions, and their means are over the cations. The mean bond length averages each kind of bond's median. The formation energy is from the elements' crystals and molecules, whose runs had their own cutoff and k-meshes, with no correction. The electrons' responses are plain r²SCAN's. The spectrum is of independent electrons on a finer mesh, with the empty bands raised by HSE06's shift. Tauc's line is fitted where α is 30,000 to 200,000 per cm, and no gap is given where it ends well below the cells' lowest transitions. The index is at 633 nm, from ε∞ in a finite field, with that spectrum's dispersion.", "check_against_measurements": {"summary": "Against measurements on dense films and bulk glasses of oxides and oxynitrides, this method's mean error, and its root-mean-square error in a change, were: density 1% low and 5% (45 cases); Young's modulus 18% low and 21% (29 cases); index 1% high and 3% (34 cases); dielectric constant κ 3% low and 37% (76 cases); Tauc gap 13% low and 23% (31 cases, and 1 with no value). Over amorphous materials of all sorts, they were 1% high and 2% for 50 bond lengths, and 1% high and 13% for 53 coordination numbers. No formation energy or thermal conductivity was compared.", "properties": {"density": {"bar": "met", "least_change_taken_as_resolved": "12%"}, "Young's modulus": {"bar": "missed, with an error in a change of 21% (23% among films), against a bar of 11% and 64% for predicting no change", "least_change_taken_as_resolved": "26%"}, "refractive index": {"bar": "missed, with an error in a change of 4.1% among films, against a bar of 3.5% and 19% for predicting no change", "least_change_taken_as_resolved": "7%"}, "dielectric constant κ": {"bar": "missed, with an error in a change of 37% (45% among films), against a bar of 15% and 90% for predicting no change", "least_change_taken_as_resolved": "57%"}, "Tauc gap": {"bar": "missed, with an error in a change of 23%, against a bar of 9% and 39% for predicting no change", "least_change_taken_as_resolved": "26%"}, "mean bond length": {"bar": "missed, with an error in a change of 2.7% among films, against a bar of 2% and 22% for predicting no change", "least_change_taken_as_resolved": "4%"}, "mean coordination number": {"bar": "missed, with an error in a change of 13% (15% among films), against a bar of 10% and 69% for predicting no change", "least_change_taken_as_resolved": "17%"}}}, "atoms_in_the_cell": {"Hf": 4, "Nb": 6, "O": 65, "Te": 21}, "density_g_per_cm3": 5.548, "mean_coordination": 4.613, "mean_bond_length_angstrom": 1.972, "formation_energy_ev_per_atom": -1.826, "static_dielectric_constant": 21.028, "refractive_index": 2.132, "tauc_gap_ev": 3.532, "electronic_dielectric_constant": 4.301, "hse06_gap_between_levels_at_gamma_ev": 3.886, "failures": ["It gave no elastic constants. They came out unstable, which this method's noise can cause."], "structure_from_the_learned_potential": {"cubic_cell_side_angstrom": 11.282, "positions_angstrom": {"Hf": [[6.339, 10.539, 10.78], [7.359, 2.823, 1.662], [4.441, 4.651, 0.506], [3.151, 11.24, 6.651]], "Nb": [[0.187, 10.423, 4.641], [4.265, 5.518, 5.578], [9.484, 3.401, 10.248], [8.848, 0.172, 0.875], [6.387, 4.567, 8.599], [1.483, 6.044, 1.026]], "O": [[9.353, 7.757, 3.575], [5.862, 2.816, 7.611], [0.008, 0.978, 4.026], [9.89, 5.204, 9.68], [8.911, 9.897, 1.938], [2.508, 5.124, 11.084], [7.434, 0.965, 6.248], [5.752, 5.036, 4.433], [6.766, 6.331, 9.121], [0.895, 4.09, 8.183], [5.191, 6.68, 0.094], [3.58, 3.52, 2.088], [4.526, 0.135, 10.805], [4.257, 7.427, 5.747], [4.775, 0.845, 5.886], [7.807, 4.73, 7.118], [8.513, 9.977, 7.467], [9.799, 2.637, 8.557], [9.023, 4.24, 0.971], [2.027, 8.053, 0.875], [8.613, 2.03, 0.033], [4.295, 9.725, 7.26], [9.393, 10.531, 4.5], [2.404, 5.565, 6.575], [0.766, 6.797, 8.549], [0.602, 9.523, 3.13], [2.056, 1.78, 6.188], [6.274, 4.796, 1.71], [3.001, 2.427, 10.828], [3.172, 8.429, 3.404], [6.395, 8.98, 0.773], [7.602, 3.728, 9.754], [0.592, 9.301, 10.204], [10.97, 8.911, 5.922], [0.408, 4.573, 1.571], [3.283, 0.813, 8.518], [0.021, 6.722, 0.023], [5.643, 7.363, 2.958], [5.53, 2.752, 0.549], [6.085, 8.791, 9.592], [9.389, 7.137, 7.717], [5.025, 5.384, 7.265], [0.864, 6.744, 2.875], [1.102, 0.641, 9.964], [2.867, 5.722, 4.202], [3.117, 1.424, 3.679], [10.704, 3.289, 3.393], [6.924, 0.501, 1.062], [10.8, 2.969, 5.996], [1.548, 10.276, 7.86], [1.905, 10.682, 0.868], [4.928, 4.393, 9.82], [11.22, 2.8, 10.829], [1.932, 10.462, 5.264], [10.697, 0.154, 6.682], [3.938, 3.491, 5.39], [6.371, 0.107, 8.823], [7.425, 7.048, 5.567], [8.146, 3.995, 3.36], [3.412, 7.447, 8.5], [8.429, 10.616, 10.531], [5.923, 2.171, 3.081], [8.787, 1.513, 2.579], [3.476, 6.186, 1.777], [10.762, 0.394, 0.806]], "Te": [[8.292, 9.23, 3.658], [0.574, 9.318, 0.985], [2.29, 5.544, 8.433], [4.217, 7.955, 1.796], [9.983, 4.832, 2.511], [2.165, 10.303, 9.661], [10.558, 9.762, 7.55], [8.832, 6.049, 6.231], [8.016, 0.471, 8.017], [4.946, 7.988, 7.528], [1.894, 7.352, 4.315], [4.418, 1.762, 9.767], [9.665, 1.953, 4.33], [0.27, 2.375, 7.61], [1.081, 1.502, 0.413], [10.408, 6.995, 9.534], [4.364, 1.792, 2.053], [5.97, 2.258, 5.801], [6.904, 5.864, 3.211], [2.301, 2.834, 4.629], [6.81, 7.471, 10.767]]}}, "structure_relaxed_by_dft": {"cubic_cell_side_angstrom": 11.431, "positions_angstrom": {"Hf": [[6.435, 10.682, 10.935], [7.433, 2.902, 1.688], [4.552, 4.747, 0.547], [3.13, 11.418, 6.775]], "Nb": [[0.19, 10.572, 4.651], [4.354, 5.546, 5.687], [9.57, 3.481, 10.391], [8.95, 0.232, 0.856], [6.434, 4.655, 8.766], [1.541, 6.12, 1.004]], "O": [[9.531, 7.876, 3.391], [5.907, 2.86, 7.772], [11.381, 0.995, 4.049], [10.029, 5.293, 9.882], [9.031, 10.119, 1.944], [2.598, 5.139, 11.291], [7.512, 0.984, 6.452], [5.852, 5.138, 4.53], [6.79, 6.415, 9.272], [0.895, 4.144, 8.262], [5.293, 6.774, 0.139], [3.686, 3.6, 2.107], [4.62, 0.14, 10.936], [4.308, 7.482, 5.847], [4.812, 0.867, 6.098], [7.864, 4.752, 7.26], [8.67, 10.139, 7.606], [9.913, 2.769, 8.659], [9.159, 4.3, 0.999], [2.046, 8.157, 0.93], [8.693, 2.109, 0.039], [4.202, 9.814, 7.308], [9.551, 10.597, 4.502], [2.467, 5.588, 6.686], [0.693, 6.838, 8.513], [0.639, 9.675, 3.141], [2.098, 1.823, 6.276], [6.365, 4.859, 1.78], [3.001, 2.344, 10.995], [3.232, 8.466, 3.459], [6.521, 9.098, 0.767], [7.714, 3.832, 9.901], [0.597, 9.411, 10.348], [11.154, 9.079, 5.975], [0.381, 4.678, 1.531], [3.305, 0.803, 8.662], [0.206, 6.778, 11.268], [5.729, 7.401, 2.992], [5.604, 2.818, 0.577], [6.12, 8.909, 9.763], [9.473, 7.121, 7.851], [5.107, 5.434, 7.369], [0.951, 6.758, 2.899], [1.065, 0.641, 10.088], [2.966, 5.792, 4.281], [3.235, 1.528, 3.757], [10.815, 3.353, 3.395], [7.022, 0.53, 1.044], [10.921, 3.031, 6.069], [1.525, 10.462, 8.004], [1.857, 10.802, 0.821], [5.009, 4.452, 10.003], [11.328, 2.821, 10.928], [1.911, 10.693, 5.348], [10.824, 0.158, 6.743], [3.99, 3.547, 5.499], [6.493, 0.071, 8.965], [7.729, 6.972, 5.555], [8.244, 4.096, 3.383], [3.379, 7.524, 8.576], [8.521, 10.79, 10.675], [6.026, 2.227, 3.095], [8.893, 1.584, 2.601], [3.534, 6.281, 1.797], [10.858, 0.459, 0.751]], "Te": [[8.467, 9.325, 3.609], [0.597, 9.401, 0.994], [2.241, 5.631, 8.521], [4.321, 8.014, 1.877], [10.144, 4.916, 2.504], [2.124, 10.461, 9.825], [10.749, 9.93, 7.601], [9.014, 5.954, 6.396], [8.144, 0.44, 8.189], [4.892, 8.109, 7.617], [1.957, 7.379, 4.344], [4.416, 1.743, 9.92], [9.789, 2.011, 4.316], [0.192, 2.464, 7.698], [1.019, 1.538, 0.366], [10.561, 7.06, 9.613], [4.45, 1.876, 2.096], [6.053, 2.237, 6.01], [7.036, 5.897, 3.292], [2.376, 2.875, 4.74], [6.875, 7.601, 10.906]]}}, "run_times": ["melt and quench on the learned potential PET-MAD-S 1.6 (with VASP's single points, to correct its pressure), 6 runs (96 to 103 atoms): 3,795 to 5,829 s each on 4 vCPUs (Intel Xeon).", "r²SCAN+rVV10 relaxation in VASP, 6 runs (96 to 103 atoms): 380 to 708 s each on 16 vCPUs (AMD EPYC, Intel Xeon).", "r²SCAN response to a field in VASP, 4 runs (96 to 103 atoms): 1,071 to 2,737 s each on 16 vCPUs (AMD EPYC, Intel Xeon).", "r²SCAN+rVV10 force constants in VASP, 4 runs (96 to 103 atoms): 558 to 661 s each on 16 vCPUs (AMD EPYC, Intel Xeon).", "r²SCAN+rVV10 elastic constants in VASP, 5 runs (96 to 103 atoms): 685 to 1,703 s each on 16 vCPUs (AMD EPYC, Intel Xeon).", "HSE06 levels in VASP, 4 runs (96 to 103 atoms): 208 to 260 s each on 16 vCPUs (AMD EPYC, Intel Xeon).", "r²SCAN optical spectrum in VASP, 4 runs (96 to 103 atoms): 620 to 1,016 s each on 16 vCPUs (AMD EPYC, Intel Xeon).", "r²SCAN+rVV10 elastic constants in VASP, with no result: 907 s on 16 vCPUs (Intel Xeon)."]}